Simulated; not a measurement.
{"formula": "KBr", "space_group": "Fm-3m", "property": "the elastic constants, and the bulk, shear and Young's moduli", "method": {"name": "small strains, starting from the crystal as relaxed in RPBE", "program": "our DFT code", "run_in": "RPBE", "as_run": ["Our DFT code strained the relaxed crystal, in RPBE."], "in_general": "The cell is strained slightly along each independent direction, its atoms are relaxed, and the elastic constants are read from the stresses, in the ground state's own method and magnetic order. The moduli are Hill's means for a dense polycrystal at 0 K. They say how a perfect crystal gives at first, and nothing of when it yields or breaks. Our DFT code, VASP or ABINIT gives the forces and stresses, and our own scripts fit the constants to them. Outside our DFT code they also relax the atoms, and they correct VASP's stress for its cutoff."}, "notes": ["Our DFT code strained the relaxed crystal, in RPBE."], "structure": {"cell": {"a": 6.924}, "sites": [["K", "4a", 0, 0, 0], ["Br", "4b", 0.5, 0.5, 0.5]], "relaxed_in": "RPBE", "starting_structure": "a measured one from the Crystallography Open Database"}, "values": {"bulk_modulus_in_GPa": 11, "shear_modulus_in_GPa": 6, "Young's_modulus_in_GPa": 16}, "notes_on_the_results": {"notes": ["Elastic constants in GPa (atoms relaxed under strains of about 1%): C₁₁ = 21.9, C₁₂ = 5.0, C₄₄ = 5.3.", "A polycrystal, by Hill's mean: bulk modulus 10.6 GPa, shear modulus 6.4 GPa, Young's modulus 15.9 GPa, Poisson's ratio 0.25."]}, "run_times": {"this_calculation": ["Our DFT code, RPBE relaxation in a fixed cell for the elastic constants, 2 runs (2 atoms, 6×6×6 k-mesh, 1 step): 1 s each on 4 vCPUs (Intel Xeon)."]}}